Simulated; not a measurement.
{"formula": "LaAu6Al4", "space_group": "P-6m2", "property": "relaxed structure and formation energy", "method": {"name": "r²SCAN", "program": "our DFT code", "known_error": "On alloys and other crystals with few anions or none in our tests, it missed measured formation enthalpies by 0.05 eV per atom and volumes by 1.5% on average. Its competing phases and elements may have used any of our builds. Put on one zero, their energies agreed within 0.13 meV per atom in nine of ten, but about one magnetic run in fifty ended in another state."}, "notes": ["A learned potential took the relaxation's first steps, and DFT finished it. No distortion of lower symmetry was looked for, except any that an order of spins or orbitals brings, so the crystal may be unstable against one.", "The values with spin–orbit coupling rest on a further run, with no atom moved. All the others leave it out. In our tests on six compounds, our DFT code and VASP differed by 0.01 eV per atom on average in the coupling's effect on the formation energy.", "The hull is built from a list of measured and predicted phases of these elements, in the same method. Most of those were relaxed by a learned potential and then loosely by DFT, which in a few left the potential's cell as it was.", "In our tests the cohesive energies of 22 transition metals missed by 0.4 eV per atom on average, and a compound carries its elements' errors in proportion.", "The states at the Fermi level are averaged over about 0.1 eV.", "A label such as Au1 counts that element's sites, in the structure's order.", "The formation energy is relative to double hcp La, fcc Au and fcc Al.", "Our list of phases has no other structure of this formula, so none was compared."], "structure": {"cell": {"a": 7.391, "c": 4.279}, "sites": [["La", "1a", 0, 0, 0], ["Au", "3j", 0.5339, 0.4661, 0], ["Au", "3k", 0.1966, 0.8034, 0.5], ["Al", "1c", "1/3", "2/3", 0], ["Al", "3k", 0.7978, 0.2022, 0.5]], "relaxed_in": "r²SCAN", "before_relaxation": {"source": "a guess, made by putting other elements into another crystal's structure, and relaxing or resizing it with learned potentials", "space_group": "P-6m2", "cell": {"a": 7.4, "c": 4.27}, "sites": [["La", "1a", 0, 0, 0], ["Au", "3j", 0.5333, 0.4667, 0], ["Au", "3k", 0.1954, 0.8046, 0.5], ["Al", "1c", "1/3", "2/3", 0], ["Al", "3k", 0.7974, 0.2026, 0.5]]}}, "values": {"formation_energy_eV_per_atom": -0.579, "energy_above_hull_meV_per_atom": 11, "cohesive_energy_eV_per_atom": 4.11, "band_gap_eV": 0.0, "states_at_fermi_level_per_eV_per_atom": 0.35, "unenhanced_sommerfeld_coefficient_mJ_per_K2_per_mol_of_atoms": 0.82, "density_g_per_cm3": 11.72, "volume_Å3_per_atom": 18.4, "magnetic_order": "none", "formation_energy_with_spin_orbit_eV_per_atom": -0.6, "band_gap_with_spin_orbit_eV": 0.0, "states_at_fermi_level_with_spin_orbit_per_eV_per_atom": 0.35, "dimensions_of_bonding": 3, "is_polar": false, "nearest_neighbours_Å": {"Au–Al": 2.55, "La–Au": 3.3}, "neighbours": {"La": "12 Au (6 at 3.30 and 6 at 3.72 Å) and 6 Al at 3.36 Å", "Au1": "5 Al (1 at 2.57 and 4 at 2.73 Å), 6 Au (2 at 2.94 and 4 at 3.12 Å) and 2 La at 3.72 Å", "Au2": "4 Al (2 at 2.55 and 2 at 2.76 Å), 6 Au (2 at 3.03 and 4 at 3.12 Å) and 2 La at 3.30 Å [distorted cuboctahedron]", "Al1": "9 Au (3 at 2.57 and 6 at 2.76 Å)", "Al2": "6 Au (2 at 2.55 and 4 at 2.73 Å), 2 Al at 2.91 Å and 2 La at 3.36 Å"}, "lowest_mixture_of_other_formulas": [{"formula": "La2Au6Al3", "space_group": "R-3c", "share_of_atoms": 0.5, "formation_energy_eV_per_atom": -0.79, "structure_is_by_analogy": true}, {"formula": "Au7Al4", "space_group": "P2_1/m", "share_of_atoms": 0.35, "formation_energy_eV_per_atom": -0.349, "structure_is_from": "our own calculations"}, {"formula": "AuAl2", "space_group": "Fm-3m", "share_of_atoms": 0.15, "formation_energy_eV_per_atom": -0.483, "structure_is_from": "the Materials Project"}], "energy_above_that_mixture_meV_per_atom": 11}, "notes_on_the_results": {"notes": ["The relaxed crystal is itself among the listed phases, one built by analogy with a form of PrAu₆Al₄.", "No lower state came from starting with parallel spins."]}, "run_times": {"relaxation_and_ground_state": ["The learned potential PET-MAD, first guess at the structure, which DFT may not use (11 atoms): 10 s on 4 vCPUs (AMD EPYC).", "Our DFT code, r²SCAN single point, 5 runs (11 atoms): from 11 s (200 k-points, light settings) to 27 s (588 k-points) on 4 vCPUs (AMD EPYC), summing to 95 s.", "Our DFT code, r²SCAN relaxation (11 atoms, 225 k-points, 5 steps): 8 s on 16 vCPUs (AMD EPYC).", "Our DFT code, r²SCAN single point with band energies (11 atoms, 243 k-points, bands at 116 k-points): 14 s on 16 vCPUs (AMD EPYC).", "Our DFT code, r²SCAN single point with density of states (11 atoms, 112 k-points, 896-point k-mesh for the density of states): 24 s on 4 vCPUs (AMD EPYC).", "Our DFT code, r²SCAN+SOC single point with density of states (11 atoms, 112 k-points, 896-point k-mesh for the density of states): 23 s on 16 vCPUs (AMD EPYC).", "Together these used 21 vCPU-minutes."]}}